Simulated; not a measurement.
{"formula": "BiNiIn2S6", "space_group": "P2_1/m", "property": "altermagnetism and spin splitting", "method": {"name": "r²SCAN+rVV10", "program": "dft", "known_error": "Its classing of a given order agreed with a second analysis for all 137 antiferromagnets in our tests, so it is as sure as the calculated order and structure."}, "notes": ["The values leave out spin–orbit coupling.", "The remaining notes are on the crystal's structure and ground state.", "r²SCAN's large moments can open a gap in a chalcogenide or pnictide of Fe, Co or Ni that is really a metal, as FeSe is, though a real gap may also be over twice as wide.", "r²SCAN+rVV10 can choose the wrong magnetic order, or give one to a crystal that really has none."], "caution": "The crystal's structure or ground state is in some doubt; see the notes after the results.", "structure": {"cell": {"a": 11.292, "b": 3.79, "c": 12.317, "beta": 115.08}, "sites": [["Bi", "2e", 0.1008, 0.25, 0.3925], ["Ni", "2e", 0.5872, 0.25, 0.893], ["In", "2e", 0.224, 0.25, 0.7743], ["In", "2e", 0.4626, 0.25, 0.3616], ["S", "2e", 0.3221, 0.25, 0.1301], ["S", "2e", 0.4296, 0.25, 0.7134], ["S", "2e", 0.654, 0.25, 0.5756], ["S", "2e", 0.6567, 0.25, 0.0849], ["S", "2e", 0.8676, 0.25, 0.3964], ["S", "2e", 0.9951, 0.25, 0.7742]], "relaxed_in": "r²SCAN+rVV10", "starting_structure": "a calculated one from the Open Quantum Materials Database"}, "values": {"is_altermagnet": false, "largest_spin_moment_within_a_sphere_μB": 0.55}, "ground_state": {"method": "r²SCAN+rVV10", "program": "dft", "energy_above_hull_meV_per_atom": 127, "magnetic_order": "antiferromagnetic"}, "notes_on_the_results": {"notes": ["In the calculated order, spins are opposed in all of the Ni–Ni pairs at 3.79 Å and in half at 4.34 Å. The real crystal's pattern can be another.", "It isn't an altermagnet, since a translation takes one spin's atoms to the other's, which makes the two spins' bands the same at every k-point. None of the orders that were searched is one.", "The remaining notes are on the crystal's structure and ground state.", "The ground state's band edges weren't searched for again with spin–orbit coupling, so its gap with that may be too wide."]}}